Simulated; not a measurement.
{"formula": "CuAu3Zn4", "space_group": "R-3m", "property": "relaxed structure and formation energy", "method": {"name": "r²SCAN", "program": "dft", "known_error": "On alloys and other crystals with few anions or none in our tests, it missed measured formation enthalpies by 0.05 eV per atom and volumes by 1.5% on average. Its competing phases and elements may have used any of our builds. Put on one zero, their energies agreed within 0.13 meV per atom in nine of ten, but about one magnetic run in fifty ended in another state."}, "notes": ["A learned potential took the relaxation's first steps, and DFT finished it. No distortion of lower symmetry was looked for, except any that an order of spins or orbitals brings, so the crystal may be unstable against one.", "The values with spin–orbit coupling rest on a further run, with no atom moved. All the others leave it out.", "The hull is built from a list of measured and predicted phases of these elements, in the same method. Most of those were relaxed by a learned potential and then loosely by DFT, which in a few left the potential's cell as it was.", "In our tests the cohesive energies of 22 transition metals missed by 0.4 eV per atom on average, and a compound carries its elements' errors in proportion.", "The states at the Fermi level are averaged over about 0.1 eV.", "A label such as Au1 counts that element's sites, in the structure's order.", "The formation energy is relative to fcc Cu, fcc Au and hcp Zn.", "Our list of phases has no other structure of this formula, so none was compared."], "values": {"formation_energy_eV_per_atom": -0.182, "energy_above_hull_meV_per_atom": 20, "cohesive_energy_eV_per_atom": 2.69, "band_gap_eV": 0.0, "states_at_fermi_level_per_eV_per_atom": 0.24, "unenhanced_sommerfeld_coefficient_mJ_per_K2_per_mol_of_atoms": 0.56, "density_g_per_cm3": 12.75, "volume_Å3_per_atom": 14.91, "magnetic_order": "none", "formation_energy_with_spin_orbit_eV_per_atom": -0.192, "band_gap_with_spin_orbit_eV": 0.0, "states_at_fermi_level_with_spin_orbit_per_eV_per_atom": 0.24, "dimensions_of_bonding": 3, "is_polar": false, "nearest_neighbours_Å": {"Au–Zn": 2.59, "Cu–Zn": 2.65}, "neighbours": {"Cu": "8 Zn (2 at 2.65 and 6 at 2.67 Å) and 6 Au at 3.05 Å", "Au1": "8 Zn (6 at 2.70 and 2 at 2.72 Å) and 6 Au at 3.15 Å", "Au2": "8 Zn at 2.59 to 2.83 Å, 3 Cu at 3.05 Å and 3 Au at 3.15 Å", "Zn1": "1 Cu at 2.65 Å, 7 Au (3 at 2.69, 3 at 2.70 and 1 at 2.83 Å) and 6 Zn (3 at 3.09 and 3 at 3.16 Å)", "Zn2": "5 Au (1 at 2.59, 3 at 2.66 and 1 at 2.72 Å), 3 Cu at 2.67 Å and 6 Zn (3 at 3.08 and 3 at 3.09 Å)"}, "lowest_mixture_of_other_formulas": [{"formula": "CuAuZn2", "space_group": "I-4m2", "share_of_atoms": 0.5, "formation_energy_eV_per_atom": -0.172, "structure_is_from": "Alexandria"}, {"formula": "AuZn", "space_group": "P2_13", "share_of_atoms": 0.5, "formation_energy_eV_per_atom": -0.232, "structure_is_by_analogy": true}], "energy_above_that_mixture_meV_per_atom": 20}, "structure": {"cell": {"a": 4.373, "c": 21.603}, "sites": [["Cu", "3a", 0, 0, 0], ["Au", "3b", 0, 0, 0.5], ["Au", "6c", 0, 0, 0.2539], ["Zn", "6c", 0, 0, 0.1227], ["Zn", "6c", 0, 0, 0.374]], "relaxed_in": "r²SCAN", "before_relaxation": {"source": "a calculated one from the Alexandria database", "space_group": "R-3m", "cell": {"a": 4.424, "c": 22.107}, "sites": [["Cu", "3a", 0, 0, 0], ["Au", "3b", 0, 0, 0.5], ["Au", "6c", 0, 0, 0.2542], ["Zn", "6c", 0, 0, 0.1228], ["Zn", "6c", 0, 0, 0.3737]]}}, "notes_on_the_results": {"notes": ["The CuAuZn₂ in the mixture lies 15 meV per atom below a measured form, which is in space group Fm-3m (COD 1510118).", "The AuZn in the mixture lies 10 meV per atom below a measured form, which is in space group Pm-3m (COD 1510322).", "No lower state came from starting with parallel spins."]}, "run_times": {"relaxation_and_ground_state": ["The learned potential PET-MAD, first guess at the structure, which DFT may not use (8 atoms): 9 s on 4 vCPUs (Intel Xeon).", "r²SCAN single point, 5 runs (8 atoms): from 7 s (256 k-points, light settings) to 13 s (864 k-points) on 4 vCPUs (AMD EPYC), summing to 48 s.", "r²SCAN relaxation (8 atoms, 392 k-points, 5 steps): 8 s on 16 vCPUs (AMD EPYC).", "r²SCAN single point with band energies (8 atoms, 392 k-points, bands at 180 k-points): 28 s on 4 vCPUs (AMD EPYC).", "r²SCAN single point with density of states (8 atoms, 196 k-points, 1,568-point k-mesh for the density of states): 15 s on 4 vCPUs (AMD EPYC).", "r²SCAN+SOC single point with density of states (8 atoms, 196 k-points, 1,568-point k-mesh for the density of states): 22 s on 16 vCPUs (AMD EPYC).", "Together these used 15 vCPU-minutes."]}}